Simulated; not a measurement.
{"formula": "Zr2CrPd9", "space_group": "P4/mmm", "property": "Bader charges", "method": {"name": "r²SCAN, with Bader's analysis of the density", "program": "our DFT code", "known_error": "In our tests on over 100 crystals, our DFT code's and VASP's mean charges of an element differed by 0.01 e in the median, and by about 0.3 e at most, in perchlorates, where our DFT code's match a calculation with all the electrons."}, "notes": ["Sites are numbered by element in the order of the structure's list, and are given only where an element's atoms differ by 0.05 e or more.", "A Bader charge is not an oxidation state: in a salt it's usually smaller, and in an alloy it also counts how the atoms share the space.", "Our own script averages the atoms' charges, and gives any maximum of the density on a bond between two like atoms of a non-metal or metalloid to those atoms.", "Electrons between the atoms, as in an electride, count as an atom's unless the density has a maximum there.", "The remaining notes are on the crystal's structure and ground state.", "r²SCAN can give a metal moments that are too large, or that the real one lacks, and can choose the wrong order."], "caution": "The crystal's structure or ground state is in some doubt; see the notes after the results.", "values": {"mean_charges_e": {"Zr": 1.81, "Cr": 0.96, "Pd": -0.51}, "charges_of_unlike_sites_e": {"Pd1": -0.4, "Pd2": -0.56, "Pd3": -0.56, "Pd4": -0.48}, "mean_basin_volumes_Å3": {"Zr": 12.3, "Cr": 11.4, "Pd": 16.9}}, "structure": {"cell": {"a": 3.977, "c": 11.87}, "sites": [["Zr", "2g", 0, 0, 0.3273], ["Cr", "1a", 0, 0, 0], ["Pd", "1c", 0.5, 0.5, 0], ["Pd", "2e", 0, 0.5, 0.5], ["Pd", "2h", 0.5, 0.5, 0.3331], ["Pd", "4i", 0, 0.5, 0.165]], "relaxed_in": "r²SCAN", "starting_structure": "a calculated one from the Alexandria database"}, "ground_state": {"method": "r²SCAN", "program": "our DFT code", "energy_above_hull_meV_per_atom": 0, "magnetic_order": "antiferromagnetic"}, "notes_on_the_results": {"notes": ["The remaining notes are on the crystal's structure and ground state.", "A non-collinear magnetic order, of which none was calculated, is likely to be lower.", "In its magnetic order, a distortion shifts atoms by up to 0.02 Å, which is averaged out in the structure that is given."]}, "run_times": {"this_property": ["Our DFT code, r²SCAN single point with Bader charges (48 atoms, 160 k-points, spin-polarised): 4.2 min on 16 vCPUs (AMD EPYC)."]}}